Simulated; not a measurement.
{"material": "MgCu₂ on α-Ga₂O₃(0001)", "family": "contacts to zinc oxide and gallium oxide", "design": {"semiconductor": "alpha-Ga2O3", "face": "(0001)", "contact": "MgCu2"}, "name": "MgCu₂ on α-Ga₂O₃(0001)", "semiconductor": "alpha-Ga2O3", "semiconductor_face": "(0001)", "contact": "MgCu2", "contact_structure": "relaxed from COD 1524810", "contact_space_group": "Fd-3m", "spin": "none, so any magnetic order is left out", "terminating_element": null, "segregated_element": null, "method": "Periodic cells of alternating semiconductor and contact, each with two interfaces and its own orientation of the contact, which takes the strain. The learned potential PET-MAD chose each cell's endings and arrangement. Our DFT code then relaxed all but the semiconductor's middle in r²SCAN (PAW, 480 eV). A barrier joins r²SCAN's Fermi level to the bulk's HSE06 band edges through the electrostatic potential in that middle, with spin–orbit coupling in the valence edge. It and the interface energy are means of the cell's two interfaces. The interface energy is against the bulk semiconductor and the strained contact, whose strain energy is the learned potential's, at the chemical potentials given, which are in the middle of any range that is left free, and against the pure element for any added atoms. That with no reservoir has each cell at the potentials that favour it least, of those that the two crystals allow. A relaxation has settled once its forces are under 0.12 eV/Å and the next step promises under 0.03 eV, or once they are under 0.35 eV/Å and two steps have gained under 0.03 eV.", "check_against_measurements": {"summary": "This method failed its comparison with measurements on such contacts. Against published electron barriers of 28 contacts on ZnO and β-Ga₂O₃, it was 0.57 eV off (root mean square), and 0.28 eV too low on average. The difference between two contacts was 0.75 eV off, which is worse than the 0.25 eV of predicting none, as it makes barriers vary with the metal far more than measured ones do. Compounds and interface energies are unchecked. That comparison came before the search was made to favour stoichiometric faces, and a rerun of most of its cases was still worse than predicting none. The calculated gaps of ZnO and β-Ga₂O₃ are only 2.50 and 4.19 eV, against a measured 3.35 (as quoted in Allen's thesis, University of Canterbury, 2008) and 4.88 (as quoted by Mock et al., Physical Review B 96, 245205, 2017), so hole barriers are probably too low. So these values are this method's, and aren't known to be a real contact's.", "properties": {}}, "notes": ["every interface is clean and at 0 K; the search lets the outer 3 to 4 Å of each crystal mix, which for a reactive metal can take up most or all of the contact, as that may be only 11 Å thick", "the search is short and can miss the lowest arrangement, and the barriers have no image lowering or band bending", "the k-mesh is shifted to leave out the zone's centre, so states at a band's very edge aren't sampled; a negative barrier means that the Fermi level lies in the band, and its size is rough", "VASP supplied the band edges' small steps from the k-mesh to the true extrema, and the spin–orbit shift", "in choosing the cells, any more or less O than a stoichiometric face has was priced at whichever end of the semiconductor's range of chemical potentials favours it least"], "caution": "Some of these results are doubtful; see the notes after them.", "electron_barrier_eV": 0.31, "hole_barrier_eV": 4.32, "hse06_band_gap_eV": 4.62, "interface_energy_J_per_m2": -2.52, "interface_energy_with_no_reservoir_J_per_m2": -0.38, "values_are": "means over the cells", "cells_without_a_result": 0, "barrier_standard_error_eV": 1.09, "barrier_standard_error_is": "from the difference between a cell's two interfaces", "chemical_potentials_against_the_elements_eV": {"Ga": -2.59, "O": -1.72, "Mg": -0.19, "Cu": -0.1}, "cells": [{"contact_face": "(111)", "contact_strains_percent": [1.3, 1.3], "area_angstrom2": 43.0, "formula": "Cu24Ga40Mg18O66", "electron_barrier_eV": 0.46, "hole_barrier_eV": 4.16, "interface_energy_J_per_m2": -2.58, "rough_electron_barriers_at_the_semiconductors_upper_and_lower_faces_from_the_field_in_its_middle_eV": [-1.45, 2.38], "k_mesh": [6, 4, 1], "largest_force_eV_per_angstrom": 0.097, "relaxation_settled": true, "thickest_mixed_layer_angstrom": 0.6, "contact_atoms": 42, "contact_atoms_over_3.6_angstrom_from_the_semiconductors": 24, "structure_from_the_learned_potential": {"lattice_angstrom": [[4.984, 0.0, 0.0], [0.0, 8.633, 0.0], [2.49, -1.455, 37.582]], "species": ["Cu", "Cu", "Cu", "Cu", "Cu", "Cu", "Mg", "Mg", "Mg", "Mg", "O", "O", "O", "O", "O", "O", "Ga", "Ga", "Ga", "Ga", "O", "O", "O", "O", "O", "O", "Ga", "Ga", "Ga", "Ga", "O", "O", "O", "O", "O", "O", "Ga", "Ga", "Ga", "Ga", "O", "O", "O", "O", "O", "O", "Ga", "Ga", "Ga", "Ga", "O", "O", "O", "O", "O", "O", "Ga", "Ga", "Ga", "Ga", "O", "O", "O", "O", "O", "O", "Ga", "Ga", "Ga", "Ga", "O", "O", "O", "O", "O", "O", "Ga", "Ga", "Ga", "Ga", "O", "O", "O", "O", "O", "O", "Ga", "Ga", "Ga", "Ga", "O", "O", "O", "O", "O", "O", "Ga", "Ga", "Ga", "Ga", "O", "O", "O", "O", "O", "O", "Ga", "Ga", "Ga", "Ga", "Mg", "Mg", "O", "O", "O", "O", "O", "O", "Mg", "Mg", "Cu", "Cu", "Mg", "Mg", "Cu", "Cu", "Cu", "Cu", "Cu", "Cu", "Mg", "Mg", "Cu", "Cu", "Mg", "Mg", "Cu", "Cu", "Cu", "Cu", "Cu", "Cu", "Mg", "Mg", "Cu", "Cu", "Mg", "Mg"], "cartesian_positions_angstrom": [[1.249, 0.746, -14.287], [3.741, 5.062, -14.287], [3.715, 0.714, -14.287], [1.223, 5.031, -14.287], [2.508, 2.866, -14.288], [0.015, 7.182, -14.288], [2.493, 7.192, -12.564], [0.001, 2.876, -12.564], [2.494, 4.315, -11.578], [0.002, -0.001, -11.578], [1.001, 7.068, -11.278], [3.493, 2.751, -11.278], [3.348, 5.963, -11.276], [0.856, 1.646, -11.276], [0.639, 4.232, -11.278], [3.131, 8.549, -11.278], [4.986, 5.754, -10.384], [2.493, 1.438, -10.384], [2.493, 7.194, -9.848], [0.001, 2.877, -9.848], [1.534, 5.741, -8.994], [4.026, 1.425, -8.994], [4.207, 4.434, -8.992], [4.231, 7.088, -8.993], [1.739, 2.772, -8.993], [1.715, 0.118, -8.992], [0.0, -0.001, -8.113], [2.492, 4.316, -8.113], [2.492, 1.438, -7.562], [0.0, 5.755, -7.562], [0.756, 7.317, -6.731], [0.976, 4.319, -6.73], [3.254, 5.628, -6.73], [3.468, 0.003, -6.73], [3.248, 3.001, -6.731], [0.762, 1.312, -6.73], [0.0, 2.877, -5.902], [2.493, 7.194, -5.902], [4.984, -0.0, -5.293], [2.492, 4.316, -5.293], [1.737, 8.504, -4.485], [4.228, 1.568, -4.484], [1.513, 2.877, -4.485], [4.229, 4.188, -4.485], [1.735, 5.885, -4.484], [4.005, 7.193, -4.485], [2.492, 1.439, -3.657], [0.0, 5.755, -3.657], [0.0, 2.878, -3.064], [2.492, 7.194, -3.064], [0.757, 4.445, -2.24], [3.249, 2.75, -2.24], [0.979, 1.439, -2.24], [3.249, 0.128, -2.24], [0.757, 7.066, -2.24], [3.471, 5.755, -2.24], [2.492, 4.316, -1.417], [0.0, 0.0, -1.417], [2.492, 1.439, -0.823], [0.0, 5.755, -0.823], [4.228, 1.311, 0.0], [1.736, 3.006, 0.0], [4.005, 4.316, 0.0], [1.736, 5.627, 0.0], [4.228, 7.322, 0.0], [1.513, 8.633, 0.0], [0.0, 2.878, 0.823], [2.492, 7.194, 0.823], [2.492, 4.316, 1.417], [4.984, 8.633, 1.417], [3.249, 5.884, 2.24], [0.757, 4.188, 2.24], [3.471, 2.878, 2.24], [0.757, 1.567, 2.24], [3.249, 8.505, 2.24], [0.979, 7.194, 2.24], [0.0, 5.755, 3.064], [2.492, 1.439, 3.064], [0.0, 2.878, 3.657], [2.492, 7.194, 3.657], [1.728, 2.742, 4.536], [4.24, 4.442, 4.538], [1.512, 5.767, 4.537], [4.22, 7.057, 4.536], [1.746, 0.125, 4.536], [4.004, 1.451, 4.538], [2.493, 4.317, 5.238], [4.984, 8.633, 5.238], [0.002, 5.756, 5.918], [2.493, 1.439, 5.918], [0.783, 7.302, 6.798], [3.274, 2.985, 6.797], [0.951, 4.306, 6.796], [3.444, 8.624, 6.797], [3.259, 5.659, 6.8], [0.765, 1.342, 6.799], [2.494, 7.195, 7.674], [0.002, 2.878, 7.675], [2.495, 4.317, 8.003], [0.003, 8.633, 8.003], [4.27, 1.479, 9.135], [4.135, 4.199, 9.133], [1.643, 8.515, 9.133], [1.778, 5.796, 9.135], [4.071, 7.273, 9.134], [1.579, 2.956, 9.134], [4.989, 5.756, 9.995], [2.496, 1.439, 9.995], [4.988, 2.878, 10.57], [2.496, 7.195, 10.57], [2.496, 4.316, 10.656], [0.004, 8.632, 10.656], [0.704, 4.41, 11.376], [3.196, 0.094, 11.376], [0.98, 1.506, 11.377], [3.472, 5.823, 11.377], [0.82, 7.035, 11.382], [3.312, 2.718, 11.382], [4.985, 5.749, 12.76], [2.493, 1.432, 12.76], [2.488, 4.3, 13.469], [4.98, 8.617, 13.469], [2.491, 7.181, 14.08], [4.984, 2.865, 14.08], [1.256, 0.715, 15.358], [3.748, 5.032, 15.358], [4.986, 7.169, 15.362], [2.494, 2.852, 15.362], [1.234, 5.028, 15.36], [3.726, 0.711, 15.36], [2.489, 7.178, 16.972], [4.981, 2.861, 16.972], [2.488, 1.425, 17.371], [4.98, 5.741, 17.371], [4.981, 8.616, 17.849], [2.489, 4.3, 17.849], [2.489, 8.625, 19.382], [4.981, 4.308, 19.382], [3.729, 2.142, 19.384], [1.237, 6.459, 19.384], [1.247, 2.139, 19.383], [3.74, 6.456, 19.383], [4.98, 8.617, 20.843], [2.488, 4.301, 20.843], [4.98, 2.864, 21.352], [2.488, 7.181, 21.352], [2.488, 1.422, 21.924], [4.98, 5.739, 21.924]]}, "structure_relaxed_in_r2scan": {"lattice_angstrom": [[4.984, 0.0, 0.0], [0.0, 8.633, 0.0], [2.491, -1.475, 37.794]], "species": ["Cu", "Cu", "Cu", "Cu", "Cu", "Cu", "Mg", "Mg", "Mg", "Mg", "O", "O", "O", "O", "O", "O", "Ga", "Ga", "Ga", "Ga", "O", "O", "O", "O", "O", "O", "Ga", "Ga", "Ga", "Ga", "O", "O", "O", "O", "O", "O", "Ga", "Ga", "Ga", "Ga", "O", "O", "O", "O", "O", "O", "Ga", "Ga", "Ga", "Ga", "O", "O", "O", "O", "O", "O", "Ga", "Ga", "Ga", "Ga", "O", "O", "O", "O", "O", "O", "Ga", "Ga", "Ga", "Ga", "O", "O", "O", "O", "O", "O", "Ga", "Ga", "Ga", "Ga", "O", "O", "O", "O", "O", "O", "Ga", "Ga", "Ga", "Ga", "O", "O", "O", "O", "O", "O", "Ga", "Ga", "Ga", "Ga", "O", "O", "O", "O", "O", "O", "Ga", "Ga", "Ga", "Ga", "Mg", "Mg", "O", "O", "O", "O", "O", "O", "Mg", "Mg", "Cu", "Cu", "Mg", "Mg", "Cu", "Cu", "Cu", "Cu", "Cu", "Cu", "Mg", "Mg", "Cu", "Cu", "Mg", "Mg", "Cu", "Cu", "Cu", "Cu", "Cu", "Cu", "Mg", "Mg", "Cu", "Cu", "Mg", "Mg"], "cartesian_positions_angstrom": [[1.251, 0.731, -14.348], [3.743, 5.047, -14.348], [3.716, 0.709, -14.348], [1.224, 5.026, -14.348], [2.501, 2.862, -14.357], [0.009, 7.178, -14.357], [2.494, 7.198, -12.553], [0.002, 2.882, -12.553], [2.494, 4.316, -11.675], [0.002, -0.0, -11.675], [1.001, 7.089, -11.232], [3.493, 2.773, -11.231], [3.332, 5.953, -11.234], [0.84, 1.636, -11.234], [0.659, 4.224, -11.228], [3.151, 8.54, -11.228], [4.985, 5.756, -10.374], [2.493, 1.439, -10.374], [2.493, 7.194, -9.844], [0.001, 2.878, -9.844], [1.529, 5.752, -8.947], [4.021, 1.436, -8.947], [4.218, 4.434, -8.947], [4.224, 7.08, -8.948], [1.732, 2.764, -8.947], [1.726, 0.117, -8.947], [0.001, 0.0, -8.122], [2.493, 4.317, -8.121], [2.493, 1.439, -7.561], [0.001, 5.756, -7.561], [0.751, 7.317, -6.694], [0.976, 4.324, -6.695], [3.258, 5.625, -6.694], [3.469, 0.008, -6.694], [3.243, 3.0, -6.694], [0.766, 1.308, -6.694], [0.0, 2.877, -5.904], [2.492, 7.194, -5.904], [4.984, -0.0, -5.302], [2.492, 4.316, -5.302], [1.732, 8.502, -4.454], [4.232, 1.565, -4.454], [1.513, 2.882, -4.454], [4.224, 4.186, -4.454], [1.74, 5.882, -4.454], [4.005, 7.198, -4.454], [2.492, 1.439, -3.657], [0.0, 5.755, -3.657], [0.0, 2.878, -3.064], [2.492, 7.194, -3.064], [0.757, 4.445, -2.24], [3.249, 2.75, -2.24], [0.979, 1.439, -2.24], [3.249, 0.128, -2.24], [0.757, 7.066, -2.24], [3.471, 5.755, -2.24], [2.492, 4.316, -1.417], [0.0, 0.0, -1.417], [2.492, 1.439, -0.823], [0.0, 5.755, -0.823], [4.228, 1.311, 0.0], [1.736, 3.006, 0.0], [4.005, 4.316, 0.0], [1.736, 5.627, 0.0], [4.228, 7.322, 0.0], [1.513, 8.633, 0.0], [0.0, 2.878, 0.823], [2.492, 7.194, 0.823], [2.492, 4.316, 1.417], [4.984, 8.633, 1.417], [3.249, 5.884, 2.24], [0.757, 4.188, 2.24], [3.471, 2.878, 2.24], [0.757, 1.567, 2.24], [3.249, 8.505, 2.24], [0.979, 7.194, 2.24], [0.0, 5.755, 3.064], [2.492, 1.439, 3.064], [0.0, 2.878, 3.657], [2.492, 7.194, 3.657], [1.735, 2.744, 4.496], [4.234, 4.447, 4.497], [1.509, 5.759, 4.496], [4.227, 7.06, 4.496], [1.741, 0.13, 4.496], [4.001, 1.443, 4.497], [2.493, 4.317, 5.243], [4.984, 8.633, 5.243], [0.001, 5.756, 5.911], [2.493, 1.439, 5.911], [0.786, 7.311, 6.736], [3.277, 2.994, 6.736], [0.956, 4.299, 6.736], [3.448, 8.616, 6.736], [3.247, 5.657, 6.736], [0.755, 1.34, 6.736], [2.494, 7.195, 7.665], [0.002, 2.878, 7.665], [2.494, 4.317, 7.983], [0.002, 8.633, 7.983], [4.267, 1.483, 9.041], [4.139, 4.198, 9.04], [1.647, 8.514, 9.04], [1.775, 5.8, 9.041], [4.062, 7.269, 9.041], [1.57, 2.952, 9.041], [4.987, 5.755, 9.938], [2.495, 1.438, 9.938], [4.987, 2.878, 10.556], [2.495, 7.194, 10.556], [2.495, 4.316, 10.673], [0.003, 8.632, 10.673], [0.684, 4.43, 11.275], [3.176, 0.114, 11.275], [1.008, 1.51, 11.272], [3.5, 5.827, 11.272], [0.809, 7.008, 11.274], [3.301, 2.691, 11.274], [4.983, 5.758, 12.729], [2.491, 1.441, 12.729], [2.482, 4.322, 13.649], [4.974, 8.638, 13.649], [2.487, 7.185, 14.201], [4.979, 2.869, 14.201], [1.262, 0.72, 15.504], [3.754, 5.037, 15.504], [4.976, 7.162, 15.503], [2.483, 2.846, 15.503], [1.221, 5.042, 15.505], [3.713, 0.725, 15.505], [2.487, 7.183, 17.097], [4.979, 2.867, 17.097], [2.487, 1.424, 17.516], [4.979, 5.741, 17.516], [4.98, 8.614, 17.996], [2.488, 4.298, 17.996], [2.488, 8.628, 19.522], [4.98, 4.311, 19.522], [3.731, 2.14, 19.514], [1.239, 6.456, 19.514], [1.243, 2.141, 19.514], [3.735, 6.457, 19.514], [4.98, 8.606, 20.997], [2.488, 4.289, 20.997], [4.98, 2.858, 21.482], [2.488, 7.175, 21.482], [2.488, 1.404, 22.116], [4.98, 5.72, 22.116]]}}, {"contact_face": "(111)", "contact_strains_percent": [1.3, 1.3], "area_angstrom2": 43.0, "formula": "Cu24Ga40Mg18O66", "electron_barrier_eV": 0.15, "hole_barrier_eV": 4.48, "interface_energy_J_per_m2": -2.46, "rough_electron_barriers_at_the_semiconductors_upper_and_lower_faces_from_the_field_in_its_middle_eV": [1.2, -0.9], "k_mesh": [6, 4, 1], "largest_force_eV_per_angstrom": 0.065, "relaxation_settled": true, "thickest_mixed_layer_angstrom": 0.7, "contact_atoms": 42, "contact_atoms_over_3.6_angstrom_from_the_semiconductors": 29, "structure_from_the_learned_potential": {"lattice_angstrom": [[4.984, 0.0, 0.0], [0.0, 8.633, 0.0], [-0.033, -3.1, 38.056]], "species": ["Cu", "Cu", "Cu", "Cu", "Cu", "Cu", "Mg", "Mg", "Cu", "Cu", "Mg", "Mg", "O", "O", "O", "O", "O", "O", "Mg", "Mg", "Ga", "Ga", "Ga", "Ga", "O", "O", "O", "O", "O", "O", "Ga", "Ga", "Ga", "Ga", "O", "O", "O", "O", "O", "O", "Ga", "Ga", "Ga", "Ga", "O", "O", "O", "O", "O", "O", "Ga", "Ga", "Ga", "Ga", "O", "O", "O", "O", "O", "O", "Ga", "Ga", "Ga", "Ga", "O", "O", "O", "O", "O", "O", "Ga", "Ga", "Ga", "Ga", "O", "O", "O", "O", "O", "O", "Ga", "Ga", "Ga", "Ga", "O", "O", "O", "O", "O", "O", "Ga", "Ga", "Ga", "Ga", "O", "O", "O", "O", "O", "O", "Ga", "Ga", "Ga", "Ga", "O", "O", "O", "O", "O", "O", "Ga", "Ga", "Ga", "Ga", "Mg", "O", "O", "O", "O", "O", "O", "Mg", "Mg", "Mg", "Cu", "Cu", "Cu", "Cu", "Cu", "Cu", "Mg", "Mg", "Cu", "Cu", "Mg", "Mg", "Cu", "Cu", "Cu", "Cu", "Cu", "Cu", "Mg", "Mg", "Cu", "Cu", "Mg", "Mg"], "cartesian_positions_angstrom": [[3.75, 2.175, -15.336], [1.257, 6.491, -15.332], [2.5, 0.005, -15.326], [0.008, 4.322, -15.331], [3.738, 6.487, -15.327], [1.246, 2.17, -15.331], [0.006, 0.011, -14.139], [2.498, 4.327, -14.142], [0.012, 5.767, -13.395], [2.505, 1.456, -13.396], [2.496, 7.199, -12.771], [0.004, 2.883, -12.772], [0.974, 7.111, -11.385], [3.466, 2.794, -11.386], [3.32, 5.925, -11.379], [0.828, 1.608, -11.379], [3.176, 8.55, -11.379], [0.684, 4.234, -11.38], [-0.001, 8.633, -10.715], [2.491, 4.317, -10.716], [-0.002, 5.757, -10.518], [2.491, 1.44, -10.518], [-0.001, 2.878, -10.005], [2.491, 7.194, -10.004], [4.132, 4.43, -9.134], [1.574, 5.679, -9.134], [4.265, 7.155, -9.134], [4.067, 1.363, -9.134], [1.772, 2.838, -9.134], [1.64, 0.114, -9.133], [2.492, 4.317, -8.018], [0.0, 0.001, -8.018], [0.001, 5.756, -7.651], [2.493, 1.44, -7.651], [3.258, 2.979, -6.799], [3.445, 0.006, -6.798], [3.268, 5.648, -6.799], [0.952, 4.322, -6.799], [0.766, 7.296, -6.799], [0.776, 1.332, -6.799], [0.0, 2.877, -5.915], [2.492, 7.194, -5.915], [4.984, -0.001, -5.241], [2.492, 4.315, -5.241], [1.747, 8.509, -4.537], [4.218, 1.574, -4.537], [1.512, 2.865, -4.537], [4.239, 4.192, -4.538], [1.726, 5.891, -4.537], [4.004, 7.182, -4.537], [2.492, 1.439, -3.657], [0.0, 5.755, -3.657], [0.0, 2.878, -3.064], [2.492, 7.194, -3.064], [0.757, 4.445, -2.24], [3.249, 2.75, -2.24], [0.979, 1.439, -2.24], [3.249, 0.128, -2.24], [0.757, 7.066, -2.24], [3.471, 5.755, -2.24], [2.492, 4.316, -1.417], [0.0, 0.0, -1.417], [2.492, 1.439, -0.823], [0.0, 5.755, -0.823], [4.228, 1.311, 0.0], [1.736, 3.006, 0.0], [4.005, 4.316, 0.0], [1.736, 5.627, 0.0], [4.228, 7.322, 0.0], [1.513, 8.633, 0.0], [0.0, 2.878, 0.823], [2.492, 7.194, 0.823], [2.492, 4.316, 1.417], [4.984, 8.633, 1.417], [3.249, 5.884, 2.24], [0.757, 4.188, 2.24], [3.471, 2.878, 2.24], [0.757, 1.567, 2.24], [3.249, 8.505, 2.24], [0.979, 7.194, 2.24], [0.0, 5.755, 3.064], [2.492, 1.439, 3.064], [0.0, 2.878, 3.657], [2.492, 7.194, 3.657], [1.738, 2.751, 4.503], [4.225, 4.441, 4.504], [1.514, 5.758, 4.496], [4.222, 7.058, 4.486], [1.743, 0.134, 4.48], [4.002, 1.441, 4.49], [2.488, 4.322, 5.322], [4.989, 8.629, 5.227], [-0.003, 5.739, 5.905], [2.492, 1.456, 5.909], [0.76, 7.323, 6.704], [0.737, 1.335, 6.714], [0.989, 4.319, 6.752], [3.43, 8.614, 6.732], [3.262, 5.632, 6.768], [3.271, 2.991, 6.784], [2.466, 7.183, 7.599], [0.027, 2.891, 7.624], [4.962, 0.002, 7.967], [2.514, 4.312, 8.162], [1.746, 5.877, 8.989], [1.522, 2.907, 9.013], [1.617, 8.541, 9.023], [4.236, 4.173, 9.048], [4.047, 7.234, 9.04], [4.241, 1.465, 9.078], [2.47, 1.469, 9.871], [0.017, 5.731, 9.885], [2.49, 7.114, 10.444], [4.981, 2.95, 10.538], [4.977, 0.046, 10.608], [0.798, 7.058, 11.221], [3.168, 0.028, 11.226], [0.986, 1.542, 11.282], [3.446, 5.778, 11.316], [3.321, 2.678, 11.368], [0.698, 4.456, 11.392], [2.495, 4.273, 12.041], [2.489, 1.258, 12.513], [4.956, 5.953, 12.537], [4.966, 4.125, 14.713], [1.21, 1.999, 14.804], [3.728, 2.004, 14.815], [2.472, 8.408, 14.822], [3.675, 6.264, 14.834], [1.261, 6.272, 14.835], [2.469, 4.113, 16.062], [4.959, 8.43, 16.028], [2.465, 1.238, 16.735], [4.961, 5.525, 16.735], [4.962, 2.678, 17.228], [2.468, 6.989, 17.253], [1.212, 0.507, 18.691], [3.706, 4.822, 18.701], [3.723, 0.505, 18.692], [1.231, 4.822, 18.701], [2.468, 2.68, 18.695], [4.96, 6.993, 18.69], [4.959, 2.666, 20.223], [2.467, 6.982, 20.232], [4.96, 8.424, 20.712], [2.467, 4.106, 20.72], [2.466, 1.229, 21.074], [4.959, 5.543, 21.078]]}, "structure_relaxed_in_r2scan": {"lattice_angstrom": [[4.984, 0.0, 0.0], [0.0, 8.633, 0.0], [-0.023, -3.052, 38.362]], "species": ["Cu", "Cu", "Cu", "Cu", "Cu", "Cu", "Mg", "Mg", "Cu", "Cu", "Mg", "Mg", "O", "O", "O", "O", "O", "O", "Mg", "Mg", "Ga", "Ga", "Ga", "Ga", "O", "O", "O", "O", "O", "O", "Ga", "Ga", "Ga", "Ga", "O", "O", "O", "O", "O", "O", "Ga", "Ga", "Ga", "Ga", "O", "O", "O", "O", "O", "O", "Ga", "Ga", "Ga", "Ga", "O", "O", "O", "O", "O", "O", "Ga", "Ga", "Ga", "Ga", "O", "O", "O", "O", "O", "O", "Ga", "Ga", "Ga", "Ga", "O", "O", "O", "O", "O", "O", "Ga", "Ga", "Ga", "Ga", "O", "O", "O", "O", "O", "O", "Ga", "Ga", "Ga", "Ga", "O", "O", "O", "O", "O", "O", "Ga", "Ga", "Ga", "Ga", "O", "O", "O", "O", "O", "O", "Ga", "Ga", "Ga", "Ga", "Mg", "O", "O", "O", "O", "O", "O", "Mg", "Mg", "Mg", "Cu", "Cu", "Cu", "Cu", "Cu", "Cu", "Mg", "Mg", "Cu", "Cu", "Mg", "Mg", "Cu", "Cu", "Cu", "Cu", "Cu", "Cu", "Mg", "Mg", "Cu", "Cu", "Mg", "Mg"], "cartesian_positions_angstrom": [[3.752, 2.165, -15.612], [1.26, 6.484, -15.608], [2.486, -0.019, -15.609], [-0.006, 4.297, -15.617], [3.718, 6.488, -15.611], [1.226, 2.169, -15.614], [-0.004, -0.001, -14.337], [2.489, 4.313, -14.339], [-0.009, 5.764, -13.733], [2.484, 1.459, -13.732], [2.492, 7.205, -12.759], [0.001, 2.894, -12.759], [1.01, 7.128, -11.287], [3.503, 2.812, -11.284], [3.299, 5.948, -11.289], [0.806, 1.631, -11.29], [3.177, 8.52, -11.287], [0.685, 4.204, -11.283], [0.003, 8.638, -10.706], [2.496, 4.322, -10.707], [0.003, 5.761, -10.576], [2.494, 1.444, -10.58], [0.003, 2.881, -9.952], [2.495, 7.198, -9.953], [4.14, 4.439, -9.049], [1.569, 5.686, -9.05], [4.267, 7.15, -9.051], [4.061, 1.368, -9.05], [1.775, 2.834, -9.05], [1.648, 0.122, -9.051], [2.494, 4.319, -7.999], [0.002, 0.002, -7.999], [0.002, 5.757, -7.68], [2.494, 1.44, -7.681], [3.246, 2.979, -6.739], [3.45, 0.02, -6.739], [3.279, 5.638, -6.738], [0.958, 4.336, -6.739], [0.754, 7.295, -6.739], [0.786, 1.322, -6.739], [0.001, 2.878, -5.916], [2.494, 7.195, -5.916], [4.985, 0.0, -5.256], [2.493, 4.317, -5.256], [1.74, 8.502, -4.492], [4.229, 1.572, -4.491], [1.51, 2.876, -4.491], [4.231, 4.186, -4.491], [1.736, 5.889, -4.491], [4.002, 7.194, -4.491], [2.492, 1.439, -3.657], [0.0, 5.755, -3.657], [0.0, 2.878, -3.064], [2.492, 7.194, -3.064], [0.757, 4.445, -2.24], [3.249, 2.75, -2.24], [0.979, 1.439, -2.24], [3.249, 0.128, -2.24], [0.757, 7.066, -2.24], [3.471, 5.755, -2.24], [2.492, 4.316, -1.417], [0.0, 0.0, -1.417], [2.492, 1.439, -0.823], [0.0, 5.755, -0.823], [4.228, 1.311, 0.0], [1.736, 3.006, 0.0], [4.005, 4.316, 0.0], [1.736, 5.627, 0.0], [4.228, 7.322, 0.0], [1.513, 8.633, 0.0], [0.0, 2.878, 0.823], [2.492, 7.194, 0.823], [2.492, 4.316, 1.417], [4.984, 8.633, 1.417], [3.249, 5.884, 2.24], [0.757, 4.188, 2.24], [3.471, 2.878, 2.24], [0.757, 1.567, 2.24], [3.249, 8.505, 2.24], [0.979, 7.194, 2.24], [0.0, 5.755, 3.064], [2.492, 1.439, 3.064], [0.0, 2.878, 3.657], [2.492, 7.194, 3.657], [1.742, 2.754, 4.474], [4.222, 4.444, 4.476], [1.515, 5.752, 4.468], [4.227, 7.062, 4.456], [1.738, 0.135, 4.451], [4.0, 1.437, 4.459], [2.49, 4.321, 5.333], [4.988, 8.63, 5.233], [-0.001, 5.737, 5.91], [2.492, 1.458, 5.912], [0.768, 7.324, 6.67], [0.732, 1.333, 6.673], [0.985, 4.311, 6.719], [3.435, 8.608, 6.688], [3.255, 5.636, 6.736], [3.275, 2.998, 6.742], [2.469, 7.191, 7.617], [0.025, 2.881, 7.637], [4.962, -0.004, 7.954], [2.515, 4.316, 8.168], [1.743, 5.881, 8.961], [1.531, 2.899, 8.964], [1.624, 8.544, 8.968], [4.242, 4.172, 9.006], [4.045, 7.229, 8.992], [4.237, 1.465, 9.012], [2.476, 1.478, 9.87], [0.014, 5.726, 9.896], [2.491, 7.105, 10.461], [4.988, 2.962, 10.557], [4.976, 0.052, 10.593], [0.79, 7.06, 11.186], [3.16, 0.047, 11.173], [0.994, 1.543, 11.234], [3.471, 5.763, 11.266], [3.308, 2.684, 11.304], [0.73, 4.474, 11.337], [2.511, 4.276, 12.069], [2.487, 1.251, 12.534], [4.968, 5.96, 12.564], [4.954, 4.098, 14.75], [1.201, 1.971, 14.816], [3.726, 1.978, 14.823], [2.466, 8.389, 14.848], [3.663, 6.244, 14.838], [1.258, 6.253, 14.846], [2.462, 4.093, 16.044], [4.955, 8.41, 16.051], [2.462, 1.223, 16.76], [4.954, 5.526, 16.759], [4.956, 2.671, 17.235], [2.465, 6.983, 17.267], [1.214, 0.515, 18.73], [3.706, 4.829, 18.729], [3.715, 0.515, 18.73], [1.222, 4.829, 18.729], [2.465, 2.686, 18.709], [4.957, 6.998, 18.721], [4.958, 2.679, 20.242], [2.466, 7.0, 20.251], [4.958, 8.44, 20.734], [2.465, 4.122, 20.736], [2.466, 1.253, 21.137], [4.958, 5.57, 21.142]]}}], "notes_on_the_results": {"notes": ["in cells 1 and 2 one or more of the contact's atoms have at least four O neighbours, as in their oxide, which the mixed layer's thickness can miss; the barrier is that of this reacted interface", "in cells 1 and 2 the two interfaces together hold much more O than the semiconductor's formula gives, as the search could add and remove atoms; a real contact with less O to draw on could have another barrier", "at electron barriers under 0.27 eV the Fermi level is inside r²SCAN's own conduction band, whose electrons may hold the barrier up", "a negative interface energy may mean that the two crystals gain by reacting, or may come from where a free chemical potential was put in its range. The barrier is that of the arrangements found, and another search could give a different one", "the search could add or remove atoms at the chemical potentials given, as if from a reservoir, and the interface energy includes what that gained; had the two crystals been their only source, with pure elements left over, the same cells would give −0.38 J/m², or less if those elements reacted in turn"]}, "run_times": ["structure search with the learned potential PET-MAD, 2 runs (148 atoms): 723 to 1,230 s each on 16 vCPUs (AMD EPYC).", "r²SCAN relaxation in our DFT code, 2 runs (148 atoms): 374 to 421 s each on 16 vCPUs (AMD EPYC).", "r²SCAN single point in our DFT code (148 atoms): 847 s on 16 vCPUs (Intel Xeon).", "r²SCAN single point in our DFT code (148 atoms): 286 s on 16 vCPUs (Intel Xeon)."]}